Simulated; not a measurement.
{"formula": "TmPtSi", "space_group": "Pnma", "property": "relaxed structure and formation energy", "method": {"name": "r²SCAN", "program": "our DFT code", "known_error": "On compounds of trivalent lanthanides with 4f in the core in our tests, it missed measured volumes by 1.5% and five formation enthalpies by 0.1 eV per atom on average. Its competing phases and elements may have used one too. Put on one zero, their energies agreed within 0.13 meV per atom in nine of ten, but about one magnetic run in fifty ended in another state."}, "notes": ["A learned potential took the relaxation's first steps, and DFT finished it. No distortion of lower symmetry was looked for, except any that an order of spins or orbitals brings, so the crystal may be unstable against one.", "The values with spin–orbit coupling rest on a further run, with no atom moved. All the others leave it out. In our tests on six compounds, our DFT code and VASP differed by 0.01 eV per atom on average in the coupling's effect on the formation energy. The coupling's change in the states at the Fermi level is from a coarse mesh of k-points, which in our tests left it up to 0.06 per eV per atom off.", "The hull is built from a list of measured and predicted phases of these elements, in the same method. Most of those were relaxed by a learned potential and then loosely by DFT, which in a few left the potential's cell as it was.", "The states at the Fermi level are averaged over about 0.1 eV.", "The formation energy is relative to hcp Tm (taken without spin, though weak 5d moments would lower it by about 25 meV per atom), fcc Pt and diamond Si.", "A real form can lie above another if it is made at high pressure or temperature. DFT can also misrank two forms, as r²SCAN puts rutile above anatase, and hcp Co above bcc.", "Tm is calculated as trivalent, with its 4f electrons held in the core, so their moment and levels are left out. Its PAW file is pslibrary's, regenerated with an added f projector that was set by agreement with VASP.", "Holding 4f in the core leaves false steps in formation energy from one lanthanide to the next. The energy above the hull mostly cancels these steps. A frozen 4f shell overstates the lanthanides' contraction. In our r²SCAN tests against measured cells, insulators' volumes were typically 2% too large with Pr or Nd and 1 to 2% too small with Dy to Tm, against 0.5% too large with Y, La or Lu.", "Its values with spin–orbit coupling are our DFT code's without it, plus the changes that VASP finds in r²SCAN, since our DFT code can't add it with our PAW files that hold 4f electrons in the core."], "structure": {"cell": {"a": 6.885, "b": 4.233, "c": 7.392}, "sites": [["Tm", "4c", 0.0036, 0.25, 0.2018], ["Pt", "4c", 0.2986, 0.25, 0.9151], ["Si", "4c", 0.1876, 0.25, 0.5888]], "relaxed_in": "r²SCAN", "before_relaxation": {"source": "a calculated one from the Materials Project", "space_group": "Pnma", "cell": {"a": 6.883, "b": 4.247, "c": 7.379}, "sites": [["Tm", "4c", 0.0035, 0.25, 0.2022], ["Pt", "4c", 0.299, 0.25, 0.9152], ["Si", "4c", 0.188, 0.25, 0.5878]]}}, "values": {"formation_energy_eV_per_atom": -1.32, "energy_above_hull_meV_per_atom": 6, "band_gap_eV": 0.0, "states_at_fermi_level_per_eV_per_atom": 0.38, "unenhanced_sommerfeld_coefficient_mJ_per_K2_per_mol_of_atoms": 0.89, "density_g_per_cm3": 12.09, "volume_Å3_per_atom": 17.95, "magnetic_order_without_4f_moments": "none", "formation_energy_with_spin_orbit_eV_per_atom": -1.299, "band_gap_with_spin_orbit_eV": 0.0, "states_at_fermi_level_with_spin_orbit_per_eV_per_atom": 0.38, "dimensions_of_bonding": 3, "is_polar": false, "nearest_neighbours_Å": {"Pt–Si": 2.48, "Tm–Si": 2.93}, "neighbours": {"Tm": "6 Si at 2.93 to 3.13 Å, 6 Pt at 2.94 to 3.16 Å and 4 Tm (2 at 3.52 and 2 at 3.66 Å)", "Pt": "4 Si (2 at 2.48, 1 at 2.53 and 1 at 2.68 Å) and 6 Tm at 2.94 to 3.16 Å", "Si": "4 Pt (2 at 2.48, 1 at 2.53 and 1 at 2.68 Å) and 6 Tm at 2.93 to 3.13 Å"}, "shortest_distances_of_other_pairs_Å": {"Si–Si": 3.59, "Pt–Pt": 3.71}, "lowest_mixture_of_other_formulas": [{"formula": "Tm2Pt3Si2", "space_group": "Pbam", "share_of_atoms": 0.583, "formation_energy_eV_per_atom": -1.338, "structure_is_by_analogy": true}, {"formula": "Tm2PtSi2", "space_group": "C2/m", "share_of_atoms": 0.417, "formation_energy_eV_per_atom": -1.138, "structure_is_from": "OQMD"}], "energy_above_that_mixture_meV_per_atom": -65}, "notes_on_the_results": {"notes": ["The crystal lies 6 meV per atom above another structure of this formula, one built by analogy with a form of YPdSi, in space group Pmmn. That structure has a formation energy of −1.326 eV per atom and 18.0 Å³ per atom, and is listed with 24 atoms in its primitive cell. On its own mesh of k-points, that structure's gap is zero in r²SCAN.", "The relaxed crystal is itself among the listed phases, one from the Materials Project, and the Materials Project or the COD lists a sample in its space group.", "No lower state came from starting with parallel spins."]}, "run_times": {"relaxation_and_ground_state": ["The learned potential PET-OMat, first guess at the structure, which DFT may not use (12 atoms): 10 s on 4 vCPUs (AMD EPYC).", "Our DFT code, r²SCAN single point, 5 runs (12 atoms): from 17 s (54 k-points, spin-polarised) to 33 s (400 k-points) on 4 vCPUs (AMD EPYC), summing to 2.0 min.", "Our DFT code, r²SCAN relaxation (12 atoms, 200 k-points, 5 steps): 13 s on 16 vCPUs (AMD EPYC).", "Our DFT code, r²SCAN single point with band energies (12 atoms, 224 k-points, bands at 198 k-points): 14 s on 16 vCPUs (AMD EPYC)."]}}